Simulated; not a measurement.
{"material": "amorphous SiO₂/largely crystalline HfO₂ with an oxide layer of Pa, at 3.6×10¹⁴ cations/cm²", "family": "thinner and thicker dipole layers between amorphous silica and largely crystalline hafnia", "design": {"dopant": "Pa", "codopant": null, "share": 50, "cations": 4}, "added_cations_1e14_per_cm2": {"Pa": 3.63}, "method": "Learned potentials made this structure. NEP89 quenched the two films, and PET-MAD relaxed them, and then, with every mass set to 25 u, melted the middle of the stack at 5000 K, held it at 3200 K for 4.5 ps, cooled it to 1400 K in 9 ps and then to 100 K, and relaxed it. r²SCAN at 500 eV (PAW, Γ point, dipole correction) then relaxed it for up to 12 steps, towards 0.12 eV/Å. Atoms tagged 0 stayed where the potentials put them, and those tagged 2 moved as one body. The undoped stacks' and crystalline oxides' values were calculated beforehand in the DFT code, with the same PAW files. A threshold shift is the vacuum step of a blank, which is the same stack with a layer of HfO₂, less this stack's. The blank's layer has as many cations as this one. What HSE06 adds to the blank is taken from a blank with eight. No cell was tested for whether bonds still join the silica to the hafnia.", "check_against_measurements": "At this dose the method failed its check. With La, Al and Y, mean shifts from the blank were 0.165 V off, where predicting no shift gives 0.166, though the three came out in the measured order. From the stack with no layer, which wasn't the check's zero, they were 0.05 V off. The measured values were interpolated or scaled from other doses, and the other elements and quantities are unchecked at this one. No measured shift was compared for Pa.", "limits": "There is no silicon channel, gate metal or fixed charge, and the layer was put at the interface by hand. The potentials have no explicit long-range electrostatics. PET-MAD's energies favour large dipoles more than r²SCAN's do, so it probably exaggerates differences between layers. The slab's free faces can set its gap. The melt's height is fixed by an assumed volume for each oxide, which the added thickness mostly repeats.", "note": "This is one small glass. Its step scatters from glass to glass by 0.6 to 1.2 V, depending on the layer, so only the mean of many is a prediction. A state's shares are as the DFT code divides it among the atoms, and another division would give other shares.", "zero_of_the_shifts": "The blank only adds HfO₂ to HfO₂, which should shift nothing, yet its vacuum step lies 0.21 ± 0.05 V from that of the stack with no layer, for an unknown cause. So the zero of these shifts is unsure by about that much, and those from the blank were mostly more negative than the measured ones.", "threshold_shift_of_all_cells_V": {"mean": -0.233, "standard_error": 0.067, "cells": 126, "mean_from_the_stack_with_no_layer": -0.027}, "r2SCAN": {"vacuum_step_hafnia_less_silica_eV": -1.336, "slab_gap_eV": 2.804, "highest_filled_state_shares": {"O": 0.95, "Si": 0.0, "Hf": 0.03, "Pa": 0.01}, "lowest_empty_state_shares": {"O": 0.11, "Si": 0.0, "Hf": 0.01, "Pa": 0.89}, "threshold_shift_V": -0.302, "largest_force_left_eV_per_angstrom": 0.729, "dopants": {"Pa": {"effective_coordination_number": 5.52, "oxygen_bond_angstrom": 2.175, "share_of_its_oxygens_on_Si": 0.26, "share_of_its_oxygens_on_Hf": 0.74}}, "Si_O_Si_bridges": 42, "oxygens_on_one_Si": 12, "O_O_bonds": 0}, "HSE06_on_that_structure": {"vacuum_step_hafnia_less_silica_eV": -1.483, "slab_gap_eV": 4.263}, "structure_from_the_learned_potentials": {"cell_angstrom": [10.5, 10.5, 28.0], "elements": "O O Si O Si O Si O O O O Si O Si O O Si O O O O O O Si O O O O Si O O O Si Si Si O O Si O O Si O Si O O Si Si O O Si O Si Si O Si Si O O O O O O O O O O O Si O O Si Si O O Hf Hf O O O Hf Hf O O O O Hf Hf O Hf O Hf Hf O O O O O O O Hf Hf O O O O O O O O O Hf Hf O O O Hf Hf O O Hf O Hf O O O O Hf O Hf Hf O Hf Hf O O O O O Hf O Hf O O O O O O O O O Pa O Pa Pa Pa O O O", "tags": "00001100111011010101000000110000100001011011001110101111010001100100101011122122111212212221211121221111211112211212122221222111222112221212122111111111111111", "positions_angstrom": [[2.664, 7.051, 7.518], [5.564, 3.476, 7.99], [6.219, 0.589, 7.02], [2.446, 10.055, 8.93], [2.486, 2.47, 15.168], [5.879, 0.637, 10.502], [6.163, 3.412, 6.489], [1.375, 8.033, 5.486], [8.365, 0.229, 10.511], [6.356, 6.13, 9.837], [2.4, 6.431, 12.136], [8.824, 4.387, 7.307], [10.203, 0.24, 16.65], [5.758, 5.089, 10.941], [7.292, 1.156, 8.132], [6.987, 4.517, 11.832], [5.41, 6.345, 5.996], [3.778, 7.113, 9.894], [6.736, 7.254, 5.686], [0.246, 10.178, 9.998], [0.376, 8.959, 7.737], [8.032, 5.595, 7.987], [9.531, 3.603, 8.548], [0.558, 3.048, 8.57], [3.46, 4.846, 8.568], [6.916, 9.828, 6.285], [1.063, 2.335, 16.04], [4.401, 0.809, 12.723], [0.179, 8.973, 6.139], [4.008, 6.889, 5.302], [3.392, 2.081, 8.59], [5.607, 4.732, 5.672], [0.139, 2.59, 11.664], [7.649, 8.38, 6.477], [3.836, 6.4, 8.445], [9.908, 4.815, 6.167], [5.872, 1.86, 6.023], [9.733, 10.259, 11.199], [5.21, 6.528, 7.594], [1.314, 7.794, 9.956], [7.622, 3.066, 11.691], [7.77, 8.082, 8.088], [2.588, 7.537, 10.951], [8.66, 7.052, 10.383], [9.162, 8.438, 5.84], [3.307, 0.58, 7.968], [7.693, 6.744, 9.096], [6.494, 9.824, 12.805], [9.625, 8.885, 12.015], [0.934, 4.253, 6.061], [1.036, 3.395, 12.706], [4.21, 3.451, 8.854], [7.246, 1.118, 9.749], [5.238, 5.533, 15.065], [1.118, 9.176, 9.129], [5.897, 0.666, 12.166], [0.987, 2.714, 5.44], [4.838, 3.833, 10.362], [1.383, 4.032, 7.591], [1.86, 5.415, 5.428], [4.829, 0.07, 7.716], [0.786, 2.781, 10.172], [7.52, 2.653, 10.136], [2.594, 0.757, 6.512], [7.766, 3.491, 6.508], [4.943, 5.884, 12.076], [0.278, 0.039, 5.632], [2.464, 6.873, 5.898], [6.455, 7.673, 15.96], [0.528, 1.597, 7.821], [8.984, 7.346, 11.983], [1.073, 1.298, 6.291], [7.781, 7.367, 13.045], [2.11, 1.265, 14.099], [6.034, 5.958, 17.054], [2.531, 8.842, 22.278], [1.061, 8.845, 20.884], [9.007, 1.866, 14.826], [9.032, 8.853, 20.677], [2.533, 1.84, 22.277], [5.915, 9.098, 17.381], [3.775, 8.352, 14.292], [5.878, 7.357, 18.477], [1.386, 0.093, 22.698], [10.433, 0.152, 19.117], [2.532, 5.338, 22.275], [10.449, 3.591, 21.162], [10.223, 3.672, 18.964], [7.786, 5.343, 22.262], [3.83, 7.09, 22.647], [5.195, 7.092, 21.172], [8.003, 0.856, 16.248], [3.829, 0.091, 22.652], [6.503, 1.917, 17.374], [7.756, 9.864, 17.842], [10.053, 6.257, 12.582], [9.032, 1.842, 20.68], [8.96, 2.062, 17.653], [1.064, 5.34, 20.879], [5.193, 0.092, 21.174], [2.714, 5.319, 18.66], [9.194, 3.255, 11.997], [6.319, 10.244, 15.696], [4.254, 5.241, 17.487], [3.778, 8.846, 20.692], [2.621, 3.978, 14.567], [1.228, 5.491, 17.394], [5.452, 3.414, 19.115], [10.266, 6.988, 19.119], [6.308, 8.843, 20.878], [5.196, 3.591, 21.171], [0.53, 1.878, 18.06], [2.782, 7.22, 19.07], [6.31, 1.84, 20.885], [3.764, 2.093, 16.073], [10.451, 7.092, 21.16], [2.245, 8.211, 15.764], [9.083, 7.095, 22.63], [6.64, 0.09, 22.696], [7.785, 8.843, 22.263], [9.036, 5.344, 20.677], [0.066, 0.679, 14.76], [1.385, 3.592, 22.698], [9.081, 0.095, 22.64], [3.782, 1.839, 20.691], [1.827, 6.482, 14.891], [2.937, 9.139, 18.734], [10.41, 0.978, 12.145], [7.787, 1.841, 22.267], [10.447, 0.095, 21.164], [3.83, 3.588, 22.647], [3.082, 9.97, 13.305], [7.551, 2.973, 18.676], [6.31, 5.343, 20.877], [6.64, 3.596, 22.693], [1.388, 7.089, 22.693], [3.842, 8.83, 16.96], [9.08, 3.594, 22.633], [7.21, 8.812, 14.336], [3.782, 5.338, 20.691], [9.828, 5.475, 17.791], [1.064, 1.843, 20.882], [6.642, 7.094, 22.691], [4.862, 10.354, 18.88], [8.829, 9.786, 14.815], [2.377, 3.187, 18.558], [9.746, 4.914, 15.66], [1.303, 8.693, 17.465], [1.372, 9.444, 14.516], [9.111, 7.272, 16.954], [0.353, 4.954, 14.058], [7.621, 4.765, 17.766], [9.673, 8.859, 18.111], [3.789, 5.913, 13.788], [4.097, 1.976, 18.188], [2.836, 8.98, 11.663], [2.341, 0.634, 18.26], [6.851, 1.95, 12.576]]}, "structure_after_r2SCAN": {"cell_angstrom": [10.5, 10.5, 28.0], "elements": "O O Si O Si O Si O O O O Si O Si O O Si O O O O O O Si O O O O Si O O O Si Si Si O O Si O O Si O Si O O Si Si O O Si O Si Si O Si Si O O O O O O O O O O O Si O O Si Si O O Hf Hf O O O Hf Hf O O O O Hf Hf O Hf O Hf Hf O O O O O O O Hf Hf O O O O O O O O O Hf Hf O O O Hf Hf O O Hf O Hf O O O O Hf O Hf Hf O Hf Hf O O O O O Hf O Hf O O O O O O O O O Pa O Pa Pa Pa O O O", "tags": "00001100111011010101000000110000100001011011001110101111010001100100101011122122111212212221211121221111211112211212122221222111222112221212122111111111111111", "positions_angstrom": [[2.664, 7.051, 7.518], [5.564, 3.476, 7.99], [6.219, 0.589, 7.02], [2.446, 10.055, 8.93], [2.798, 3.025, 14.685], [5.932, 0.625, 10.51], [6.163, 3.412, 6.489], [1.375, 8.033, 5.486], [8.453, 0.511, 10.495], [6.328, 6.105, 9.783], [2.378, 6.45, 12.138], [8.824, 4.387, 7.307], [10.29, 1.382, 16.236], [5.726, 5.122, 10.925], [7.292, 1.156, 8.132], [6.956, 4.592, 11.851], [5.41, 6.345, 5.996], [3.761, 7.125, 9.88], [6.736, 7.254, 5.686], [0.259, 10.249, 9.957], [0.376, 8.959, 7.737], [8.032, 5.595, 7.987], [9.531, 3.603, 8.548], [0.558, 3.048, 8.57], [3.46, 4.846, 8.568], [6.916, 9.828, 6.285], [1.382, 3.388, 15.496], [4.556, 0.909, 12.729], [0.179, 8.973, 6.139], [4.008, 6.889, 5.302], [3.392, 2.081, 8.59], [5.607, 4.732, 5.672], [0.167, 2.736, 11.551], [7.649, 8.38, 6.477], [3.836, 6.4, 8.445], [9.908, 4.815, 6.167], [5.872, 1.86, 6.023], [9.765, 10.413, 11.155], [5.21, 6.528, 7.594], [1.298, 7.847, 10.003], [7.634, 3.177, 11.571], [7.77, 8.082, 8.088], [2.594, 7.551, 10.967], [8.523, 7.197, 10.4], [9.162, 8.438, 5.84], [3.307, 0.58, 7.968], [7.655, 6.755, 9.081], [6.697, 9.912, 12.799], [9.604, 9.056, 11.968], [0.934, 4.253, 6.061], [0.94, 3.416, 12.75], [4.21, 3.451, 8.854], [7.222, 1.226, 9.728], [5.606, 5.969, 15.252], [1.111, 9.196, 9.129], [6.032, 0.724, 12.168], [0.987, 2.714, 5.44], [4.803, 3.861, 10.376], [1.383, 4.032, 7.591], [1.86, 5.415, 5.428], [4.829, 0.07, 7.716], [0.942, 2.862, 10.134], [7.297, 2.8, 10.034], [2.594, 0.757, 6.512], [7.766, 3.491, 6.508], [4.985, 6.047, 12.014], [0.278, 0.039, 5.632], [2.464, 6.873, 5.898], [6.517, 8.498, 15.909], [0.528, 1.597, 7.821], [8.955, 7.529, 11.952], [1.073, 1.298, 6.291], [7.923, 7.597, 13.181], [2.383, 1.597, 13.998], [5.984, 6.911, 17.06], [2.763, 10.235, 21.721], [1.293, 10.238, 20.328], [9.219, 2.704, 14.328], [9.263, 10.246, 20.12], [2.765, 3.233, 21.72], [6.024, 10.169, 17.085], [3.947, 8.641, 14.3], [5.853, 8.524, 18.391], [1.617, 1.486, 22.142], [10.639, 1.549, 18.605], [2.764, 6.731, 21.718], [10.681, 4.984, 20.605], [10.64, 5.046, 18.405], [8.018, 6.736, 21.705], [4.062, 8.484, 22.091], [5.427, 8.485, 20.615], [8.166, 1.932, 15.8], [4.061, 1.484, 22.096], [6.705, 3.047, 16.975], [7.909, 11.006, 17.52], [10.086, 6.425, 12.344], [9.264, 3.235, 20.123], [9.185, 3.359, 17.105], [1.296, 6.734, 20.322], [5.425, 1.485, 20.618], [2.6, 6.682, 18.349], [9.219, 3.385, 11.553], [6.662, 11.041, 15.344], [3.935, 7.051, 16.938], [4.01, 10.239, 20.135], [3.08, 4.425, 13.872], [1.309, 7.196, 16.957], [5.626, 4.971, 18.438], [10.274, 8.312, 18.586], [6.539, 10.236, 20.322], [5.428, 4.984, 20.615], [0.775, 3.189, 17.524], [2.659, 8.564, 18.821], [6.541, 3.233, 20.328], [4.074, 2.9, 15.678], [10.682, 8.486, 20.604], [2.42, 8.599, 15.842], [9.314, 8.488, 22.073], [6.871, 1.483, 22.14], [8.016, 10.237, 21.707], [9.267, 6.737, 20.12], [0.22, 1.374, 14.284], [1.617, 4.985, 22.142], [9.312, 1.488, 22.084], [4.013, 3.232, 20.134], [2.166, 6.813, 14.67], [3.0, 10.467, 18.302], [10.495, 1.124, 12.086], [8.019, 3.234, 21.711], [10.679, 1.488, 20.608], [4.061, 4.981, 22.091], [3.154, 10.121, 13.236], [7.795, 4.105, 18.22], [6.541, 6.736, 20.321], [6.872, 4.989, 22.136], [1.62, 8.483, 22.136], [3.984, 9.919, 16.672], [9.312, 4.987, 22.076], [7.702, 9.264, 14.36], [4.013, 6.731, 20.135], [9.797, 6.792, 17.183], [1.295, 3.236, 20.326], [6.873, 8.487, 22.135], [5.074, 11.703, 18.388], [9.16, 10.599, 14.441], [2.694, 4.542, 17.852], [10.149, 5.817, 15.371], [1.428, 9.967, 17.086], [1.52, 9.778, 14.43], [9.188, 8.499, 16.31], [0.776, 5.448, 13.751], [7.881, 5.959, 17.466], [9.859, 10.155, 17.64], [4.169, 6.394, 13.87], [4.326, 3.21, 17.708], [2.962, 8.98, 11.663], [2.531, 1.967, 17.851], [6.998, 2.023, 12.514]]}, "run_times": ["melt and quench of 2 cells with the learned potential PET-MAD, 64 runs (158 atoms): 2,570 to 5,644 s each on 4 vCPUs (AMD EPYC, Intel Xeon).", "r²SCAN relaxation, 128 runs (158 atoms): 248 to 4,506 s each on 16 vCPUs (AMD EPYC, Intel Xeon).", "HSE06 single point, 4 runs (158 atoms): 393 to 903 s each on 16 vCPUs (AMD EPYC, Intel Xeon)."]}